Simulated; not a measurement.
{"formula": "GaS", "space_group": "P6_3/mmc", "property": "relaxed structure and ground state", "method": {"name": "revPBE+D3", "program": "dft", "in_general": "The crystal is relaxed with density functional theory in a plane-wave PAW code, using revPBE+D3, with spin. That is revPBE, a GGA functional, with the D3(BJ) correction for dispersion forces. DFT starts from a learned potential's guess (PET-MAD or PET-OMat) where that lies near the starting structure, and from the starting structure too where the guess goes far. A few collinear magnetic orders are tried wherever a moment survives, and the relaxation keeps the starting symmetry unless such an order lowers it. All this is at 0 K, for perfectly ordered crystals, without zero-point energy, spin–orbit coupling or a Hubbard U."}, "values": {"volume_Å3_per_atom": 20.96, "density_g_per_cm3": 4.03, "formation_energy_eV_per_atom": -0.681, "band_gap_eV": 1.47, "least_direct_gap_eV": 1.7, "magnetic_order": "none"}, "structure": {"cell": {"a": 3.578, "c": 15.124}, "sites": [["Ga", "4f", "1/3", "2/3", 0.1693], ["S", "4f", "1/3", "2/3", 0.597]], "relaxed_in": "revPBE+D3", "starting_structure": "a measured one from the Crystallography Open Database", "before_relaxation": {"space_group": "P6_3/mmc", "cell": {"a": 3.585, "c": 15.5}, "sites": [["Ga", "4f", "1/3", "2/3", 0.17], ["S", "4f", "1/3", "2/3", 0.6]]}}, "measured": ["Measured at an unlisted temperature: a = 3.585 Å and c = 15.500 Å (Wyckoff, Crystal Structures, volume 1, 1963; COD 9008966). The relaxed volume is 2.8% smaller. In the measured cell, the relaxed fractional coordinates put every atom within 0.05 Å of its measured place."], "notes_on_the_results": {"notes": ["Relaxed GaS: space group P6_3/mmc, 8 atoms in the primitive cell, 20.96 Å³ per atom, 4.03 g/cm³", "Neighbours: Ga has 3 S at 2.34 Å and 1 Ga at 2.44 Å [GaS₃, with angles of 100°]. S has 3 Ga at 2.34 Å.", "The strongest bonds, judged by their lengths, form layers, and the shortest contact between those is S–S at 3.59 Å.", "Formation energy: −0.681 eV per atom, from α-Ga (space group Cmce) and orthorhombic S₈ (space group Fddd).", "Magnetism: no moments survive from a start with parallel spins.", "Band gap (revPBE+D3): 1.47 eV, indirect, from Γ to M. The least direct gap is 1.70 eV, at Γ."]}, "run_times": {"this_calculation": ["revPBE+D3 single point (8 atoms, 98 k-points, spin-polarised): 8 s on 4 vCPUs (Intel Xeon).", "revPBE+D3 relaxation, 2 runs (8 atoms): 9 s (363 k-points, 3 steps) and 21 s (98 k-points, 10 steps) on 4 vCPUs (Intel Xeon).", "revPBE+D3 single point with band energies, 2 runs (8 atoms, 98 k-points): 2 s (bands at 8 k-points) and 5 s (bands at 53 k-points) on 4 vCPUs (Intel Xeon).", "s-dftd3, D3 dispersion energies at several volumes (8 atoms): 1 s on 4 vCPUs (AMD EPYC).", "Together these used 3.1 vCPU-minutes."]}}